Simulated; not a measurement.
{"formula": "MgSe", "space_group": "Fm-3m", "property": "point defect", "of": {"defect": "interstitial Se"}, "method": {"name": "HSE06 supercell at one k-point, with the atoms held where r²SCAN left them after a search in PBEsol, and corrected for its size", "program": "VASP 6.6.1, with our DFT code for the band gap and the permittivities, and pydefect 0.10.1 for the correction", "known_error": "This sort of defect wasn't checked systematically, but donors' levels deeper than 0.1 eV were 0.3 eV from measured ones on average, and anion vacancies' 0.5 eV."}, "notes": ["Each charge's spin was chosen in PBEsol, at a k-point that splits degenerate levels, so a higher one may be the true one. Only the nearest neighbours are listed, so longer bonds may be left out.", "The remaining notes are on the crystal's structure and ground state.", "A real form can lie above another if it is made at high pressure or temperature. DFT can also misrank two forms, as r²SCAN puts rutile above anatase, and hcp Co above bcc.", "The gap in r²SCAN is typically 20 to 30% too narrow, by our tests."], "caution": "Some of these results are doubtful; see the notes after them.", "values": {"host_band_gap_eV": 2.66, "stable_charges": [2, 1, 0], "transition_levels": [{"charges": "+2/+1", "above_valence_band_eV": 0.42, "below_conduction_band_eV": 2.24}, {"charges": "+1/0", "above_valence_band_eV": 0.82, "below_conduction_band_eV": 1.83}]}, "structure": {"cell": {"a": 5.473}, "sites": [["Mg", "4a", 0, 0, 0], ["Se", "4b", 0.5, 0.5, 0.5]], "relaxed_in": "r²SCAN", "starting_structure": "a measured one from the Crystallography Open Database"}, "ground_state": {"method": "r²SCAN", "program": "our DFT code", "energy_above_hull_meV_per_atom": 11, "magnetic_order": "none"}, "notes_on_the_results": {"notes": ["Charges from +2 to −2 were calculated, in a supercell of 54 atoms whose images lie 11.6 Å apart. There, at one mean-value k-point, away from Γ, VASP relaxed 13 defect structures with PBEsol, and then, with r²SCAN, the best at each charge that the defect held. A relaxation stops, often at its first step in the second functional, once it is predicted to gain under 4 meV more in the first or 8 meV in the second, and that gain is counted. One that runs out of steps may have up to 50 meV left. The size correction (after Kumagai and Oba) uses a static permittivity of 17.2.", "VASP then ran HSE06 on three of the defect's structures and on the perfect cell, with the atoms held. Those are the states that were stable in r²SCAN or might become so, and the hybrid hasn't tested any other charge. The valence-band top is the perfect cell's highest level, moved by r²SCAN's step from its k-point to the true top, and the gap of 2.7 eV is HSE06's by our DFT code.", "As the Fermi level rises through the gap, the defect's charge goes from +2 to +1, then 0. (+2/+1) lies 0.42 eV above the valence-band top and 2.24 eV below the conduction-band bottom. (+1/0) lies 0.82 eV above the valence-band top and 1.83 eV below the conduction-band bottom. No negative state was found to be stable in the gap.", "Counting from the valence-band top, the study from r²SCAN's energies, in the same gap, has (+2/+1) at 0.32 eV; (+1/0) at 0.91 eV.", "At a charge of 0, it has 2 Se at 2.37 to 2.87 Å and 3 Mg at 2.44 to 2.82 Å, and one Se atom has moved 1.2 Å away from it. At a charge of +1, with one unpaired electron and 56% of the atoms' spin on one Se, it has 2 Mg at 2.46 Å and 2 Se at 2.51 Å. At a charge of +2, it has 3 Se at 2.45 to 2.58 Å and 2 Mg at 2.46 to 2.65 Å, and one Mg atom has moved 0.9 Å away from it.", "HSE06 often makes so wide a gap too narrow, by a few tenths of an eV or, in the widest, by over 2 eV, so levels may lie further from one edge or both than is given, and one just inside the true gap may be missed.", "The remaining notes are on the crystal's structure and ground state.", "The crystal lies 11 meV per atom above another structure of this formula, one from the Materials Project in space group P6_3mc."]}, "run_times": {"this_property": ["Our DFT code, r²SCAN single point (2 atoms, 6×6×6 k-mesh): 4 s on 4 vCPUs (AMD EPYC).", "Our DFT code, HSE06 single point with band energies (2 atoms, 6×6×6 k-mesh, bands at 1 k-point): 6 s on 16 vCPUs (AMD EPYC).", "Our DFT code, r²SCAN single point with band energies (2 atoms, 432 k-points, bands at 4 k-points): 6 s on 4 vCPUs (AMD EPYC).", "Our DFT code, r²SCAN DFPT Γ-point phonons, permittivity and Born charges with their ground state (2 atoms, 6×6×6 k-mesh, further k-points of its own for the field's response): 9 s on 4 vCPUs (Intel Xeon).", "pydefect, finite-size charge corrections, 14 runs: 2 to 4 s each on 4 vCPUs, summing to 39 s.", "Its runs, timed or not, include those on the perfect crystal, and the semilocal search for the defect's structures."]}}